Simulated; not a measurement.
{"material": "amorphous SiO₂/largely crystalline HfO₂ with an oxide layer of Al, at 10.9×10¹⁴ cations/cm²", "family": "thinner and thicker dipole layers between amorphous silica and largely crystalline hafnia", "design": {"dopant": "Al", "codopant": null, "share": 50, "cations": 12}, "added_cations_1e14_per_cm2": {"Al": 10.88}, "method": "Learned potentials made this structure. NEP89 quenched the two films, and PET-MAD relaxed them, and then, with every mass set to 25 u, melted the middle of the stack at 5000 K, held it at 3200 K for 4.5 ps, cooled it to 1400 K in 9 ps and then to 100 K, and relaxed it. r²SCAN at 500 eV (PAW, Γ point, dipole correction) then relaxed it for up to 12 steps, towards 0.12 eV/Å. Atoms tagged 0 stayed where the potentials put them, and those tagged 2 moved as one body. The undoped stacks' and crystalline oxides' values were calculated beforehand in the DFT code, with the same PAW files. A threshold shift is the vacuum step of a blank, which is the same stack with a layer of HfO₂, less this stack's. The blank's layer has as many cations as this one. What HSE06 adds to the blank is taken from a blank with eight. No cell was tested for whether bonds still join the silica to the hafnia.", "check_against_measurements": "At this dose the method failed its check. With La, Al and Y, mean shifts from the blank were 0.37 V off, where predicting no shift gives 0.29, though the three came out in the measured order. From the stack with no layer, which wasn't the check's zero, they were 0.20 V off. The measured values were interpolated or scaled from other doses, and the other elements and quantities are unchecked at this one. Measured with Al alone, in other stacks: +40 mV for each 10¹⁴/cm² (Suarez-Segovia et al., IEEE Electron Device Letters), and +0.12 V for 0.56 nm of its oxide (Zheng et al., IEEE Transactions on Electron Devices, 2022).", "limits": "There is no silicon channel, gate metal or fixed charge, and the layer was put at the interface by hand. The potentials have no explicit long-range electrostatics. PET-MAD's energies favour large dipoles more than r²SCAN's do, so it probably exaggerates differences between layers. The slab's free faces can set its gap. The melt's height is fixed by an assumed volume for each oxide, which the added thickness mostly repeats.", "note": "This is one small glass. Its step scatters from glass to glass by 0.6 to 1.2 V, depending on the layer, so only the mean of many is a prediction. A state's shares are as the DFT code divides it among the atoms, and another division would give other shares.", "zero_of_the_shifts": "The blank only adds HfO₂ to HfO₂, which should shift nothing, yet its vacuum step lies 0.41 ± 0.05 V from that of the stack with no layer, for an unknown cause. So the zero of these shifts is unsure by about that much, and those from the blank were mostly more negative than the measured ones.", "threshold_shift_of_all_cells_V": {"mean": 0.295, "standard_error": 0.088, "cells": 125, "mean_from_the_stack_with_no_layer": 0.718}, "r2SCAN": {"vacuum_step_hafnia_less_silica_eV": -0.329, "slab_gap_eV": 3.353, "highest_filled_state_shares": {"Si": 0.0, "O": 0.94, "Hf": 0.01, "Al": 0.05}, "lowest_empty_state_shares": {"Si": 0.4, "O": 0.58, "Hf": 0.0, "Al": 0.02}, "threshold_shift_V": -1.335, "largest_force_left_eV_per_angstrom": 0.113, "dopants": {"Al": {"effective_coordination_number": 4.28, "oxygen_bond_angstrom": 1.805, "share_of_its_oxygens_on_Si": 0.36, "share_of_its_oxygens_on_Hf": 0.55}}, "Si_O_Si_bridges": 42, "oxygens_on_one_Si": 11, "O_O_bonds": 0}, "structure_from_the_learned_potentials": {"cell_angstrom": [10.5, 10.5, 30.0], "elements": "Si O O Si O O O O O O O O O O Si O O O O Si O Si O Si O O O Si O O Si O Si Si O O O O O Si O O Si Si Si Si Si O O O O O O Si Si O O O Si Si Si Si O O O O O O Si Si O O O O O Hf O O Hf Hf O O O Hf Hf O Hf O Hf O O Hf O O O O O O O O O O Hf Hf O Hf O Hf Hf Hf O O Hf O O O O O O O O Hf O O O O O O Hf O O Hf O Hf Hf O Hf O Hf Hf Hf O O O Al O O O O O O O Al Al O Al O Al O Al Al Al O O O O O Al O O Al O Al Al", "tags": "011000001100101101111111010100100110011011101011111001101100001100000110122221121212221222111222221221211121111121112211121121211222111122212122111111111111111111111111111111", "positions_angstrom": [[5.218, 5.362, 8.247], [1.695, 5.941, 11.607], [7.813, 6.727, 9.519], [4.324, 3.213, 6.358], [1.137, 1.319, 6.174], [6.629, 0.207, 6.376], [0.399, 10.289, 8.328], [4.559, 6.758, 7.688], [2.747, 3.751, 10.534], [4.201, 5.226, 12.149], [2.836, 3.386, 5.716], [2.194, 7.564, 6.904], [0.751, 8.009, 10.169], [7.838, 1.337, 8.494], [1.669, 3.863, 9.336], [9.864, 5.682, 10.38], [4.456, 1.588, 6.487], [8.852, 9.228, 9.575], [6.365, 6.26, 12.501], [5.438, 0.658, 14.266], [5.452, 5.343, 9.874], [4.758, 9.532, 9.602], [4.138, 7.819, 12.356], [5.694, 2.273, 12.0], [0.028, 6.51, 5.756], [7.723, 8.614, 14.286], [10.154, 7.907, 7.909], [0.826, 6.37, 10.311], [5.563, 3.87, 5.482], [4.366, 4.037, 7.781], [10.286, 2.115, 11.017], [4.326, 9.26, 6.536], [7.028, 4.199, 6.184], [8.729, 5.387, 9.246], [10.008, 9.594, 13.176], [3.38, 8.829, 8.9], [7.637, 2.713, 6.392], [6.119, 8.618, 9.718], [4.326, 10.094, 11.028], [1.472, 2.885, 6.453], [7.378, 8.368, 17.147], [7.867, 8.597, 11.715], [7.648, 8.258, 10.16], [0.607, 7.782, 6.586], [2.684, 4.68, 11.885], [0.201, 0.11, 6.707], [8.85, 8.489, 13.039], [6.345, 3.784, 12.006], [0.662, 1.421, 12.058], [6.413, 1.332, 13.137], [4.614, 9.953, 13.65], [1.792, 2.91, 8.044], [9.182, 0.542, 6.395], [5.722, 5.17, 11.483], [7.629, 2.313, 9.778], [9.522, 5.233, 7.805], [6.221, 1.902, 10.471], [0.3, 3.201, 10.011], [10.381, 8.952, 9.141], [7.81, 1.194, 6.892], [5.103, 0.162, 6.928], [3.623, 8.076, 7.475], [1.515, 5.47, 9.073], [7.979, 3.916, 9.539], [5.194, 0.178, 8.536], [0.514, 9.245, 5.872], [6.644, 5.122, 7.479], [0.252, 3.848, 5.98], [9.777, 5.136, 6.218], [3.767, 9.355, 12.396], [8.759, 1.798, 10.877], [8.309, 4.967, 5.496], [6.197, 7.08, 19.13], [5.408, 8.476, 22.693], [5.409, 5.757, 22.509], [1.911, 7.011, 24.09], [1.91, 5.758, 22.509], [0.237, 5.069, 15.038], [9.208, 5.397, 19.684], [5.406, 1.756, 24.082], [6.823, 9.662, 20.82], [3.656, 0.463, 24.447], [3.584, 9.784, 20.902], [7.157, 9.594, 22.979], [0.158, 4.348, 22.996], [1.905, 3.231, 22.7], [2.001, 7.821, 20.463], [7.155, 2.903, 24.516], [8.905, 1.756, 24.085], [8.908, 3.234, 22.704], [0.472, 1.72, 20.496], [8.928, 1.543, 17.318], [4.163, 2.183, 17.521], [7.157, 8.158, 24.512], [1.901, 0.507, 22.495], [8.912, 5.762, 22.515], [8.905, 0.509, 22.496], [1.91, 8.478, 22.692], [6.872, 1.857, 17.562], [0.156, 2.902, 24.518], [5.406, 0.505, 22.495], [3.783, 7.073, 20.442], [3.658, 4.346, 22.989], [1.809, 0.29, 19.863], [10.094, 5.194, 17.812], [6.493, 6.424, 17.018], [3.659, 8.159, 24.511], [1.963, 3.369, 20.396], [2.484, 1.426, 16.432], [6.872, 3.362, 19.028], [0.996, 6.492, 19.484], [3.551, 4.429, 20.978], [5.409, 7.01, 24.091], [5.063, 4.227, 19.043], [2.45, 9.001, 18.807], [3.274, 1.727, 20.182], [7.155, 0.461, 24.452], [3.661, 5.714, 24.464], [5.802, 6.787, 14.883], [5.32, 10.176, 18.547], [2.292, 4.103, 18.516], [3.659, 9.594, 22.975], [7.226, 4.676, 20.714], [7.596, 5.067, 18.156], [7.159, 5.714, 24.469], [9.199, 3.074, 16.253], [8.909, 8.48, 22.701], [8.842, 7.317, 19.778], [5.206, 5.763, 20.401], [5.408, 3.23, 22.697], [0.166, 5.715, 24.472], [1.905, 1.756, 24.083], [8.766, 0.045, 19.064], [5.175, 0.519, 20.443], [7.556, 8.647, 19.224], [8.958, 0.044, 16.124], [0.16, 9.596, 22.977], [0.153, 0.461, 24.452], [8.911, 7.013, 24.097], [8.941, 1.335, 20.507], [7.158, 4.348, 22.994], [0.608, 9.424, 20.796], [3.656, 2.904, 24.512], [0.163, 8.159, 24.511], [3.946, 9.103, 17.85], [2.648, 3.402, 15.694], [6.228, 0.118, 15.626], [2.219, 9.638, 12.549], [0.176, 4.367, 20.814], [3.716, 10.373, 16.649], [1.839, 1.16, 14.441], [9.04, 6.902, 13.227], [4.687, 6.623, 13.452], [7.49, 6.654, 14.104], [8.898, 2.852, 19.176], [3.908, 3.915, 17.649], [4.834, 5.13, 16.736], [9.445, 4.807, 16.116], [4.549, 7.695, 17.06], [1.295, 5.546, 18.039], [0.973, 0.081, 13.218], [7.656, 9.489, 15.785], [6.789, 1.836, 20.427], [4.133, 2.31, 12.388], [3.294, 6.09, 14.467], [4.449, 1.77, 14.914], [1.277, 1.042, 17.942], [3.803, 6.451, 16.115], [2.199, 6.016, 16.662], [7.991, 5.818, 15.652], [1.916, 4.94, 14.98], [2.214, 3.932, 13.242], [3.104, 2.47, 13.897], [5.347, 0.897, 17.09]]}, "structure_after_r2SCAN": {"cell_angstrom": [10.5, 10.5, 30.0], "elements": "Si O O Si O O O O O O O O O O Si O O O O Si O Si O Si O O O Si O O Si O Si Si O O O O O Si O O Si Si Si Si Si O O O O O O Si Si O O O Si Si Si Si O O O O O O Si Si O O O O O Hf O O Hf Hf O O O Hf Hf O Hf O Hf O O Hf O O O O O O O O O O Hf Hf O Hf O Hf Hf Hf O O Hf O O O O O O O O Hf O O O O O O Hf O O Hf O Hf Hf O Hf O Hf Hf Hf O O O Al O O O O O O O Al Al O Al O Al O Al Al Al O O O O O Al O O Al O Al Al", "tags": "011000001100101101111111010100100110011011101011111001101100001100000110122221121212221222111222221221211121111121112211121121211222111122212122111111111111111111111111111111", "positions_angstrom": [[5.218, 5.362, 8.247], [1.664, 5.929, 11.586], [7.79, 6.737, 9.468], [4.324, 3.213, 6.358], [1.137, 1.319, 6.174], [6.629, 0.207, 6.376], [0.399, 10.289, 8.328], [4.559, 6.758, 7.688], [2.698, 3.742, 10.501], [4.156, 5.193, 12.114], [2.836, 3.386, 5.716], [2.194, 7.564, 6.904], [0.744, 8.012, 10.168], [7.838, 1.337, 8.494], [1.618, 3.874, 9.316], [9.827, 5.7, 10.376], [4.456, 1.588, 6.487], [8.844, 9.226, 9.545], [6.311, 6.266, 12.421], [5.341, 0.588, 14.165], [5.432, 5.322, 9.862], [4.748, 9.535, 9.588], [4.061, 7.798, 12.164], [5.624, 2.254, 11.943], [0.028, 6.51, 5.756], [7.621, 8.594, 14.195], [10.154, 7.907, 7.909], [0.793, 6.372, 10.3], [5.563, 3.87, 5.482], [4.366, 4.037, 7.781], [10.226, 2.121, 10.968], [4.326, 9.26, 6.536], [7.028, 4.199, 6.184], [8.708, 5.396, 9.23], [9.944, 9.579, 13.135], [3.38, 8.829, 8.9], [7.637, 2.713, 6.392], [6.096, 8.613, 9.682], [4.292, 10.133, 10.99], [1.472, 2.885, 6.453], [7.22, 8.31, 17.016], [7.813, 8.62, 11.663], [7.626, 8.262, 10.116], [0.607, 7.782, 6.586], [2.635, 4.657, 11.854], [0.201, 0.11, 6.707], [8.783, 8.482, 12.99], [6.296, 3.756, 12.014], [0.642, 1.327, 11.89], [6.322, 1.248, 13.032], [4.502, 9.879, 13.577], [1.792, 2.91, 8.044], [9.182, 0.542, 6.395], [5.683, 5.136, 11.466], [7.585, 2.336, 9.756], [9.522, 5.233, 7.805], [6.152, 1.947, 10.402], [0.237, 3.216, 9.971], [10.381, 8.952, 9.141], [7.81, 1.194, 6.892], [5.103, 0.162, 6.928], [3.623, 8.076, 7.475], [1.474, 5.48, 9.053], [7.947, 3.933, 9.514], [5.194, 0.178, 8.536], [0.514, 9.245, 5.872], [6.644, 5.122, 7.479], [0.252, 3.848, 5.98], [9.777, 5.136, 6.218], [3.684, 9.328, 12.293], [8.69, 1.848, 10.89], [8.309, 4.967, 5.496], [5.988, 7.034, 18.951], [5.133, 8.417, 22.478], [5.134, 5.698, 22.294], [1.637, 6.952, 23.876], [1.636, 5.698, 22.294], [0.083, 4.967, 14.883], [8.911, 5.273, 19.496], [5.131, 1.697, 23.867], [6.567, 9.61, 20.621], [3.382, 0.404, 24.232], [3.306, 9.725, 20.695], [6.882, 9.534, 22.764], [-0.116, 4.289, 22.781], [1.631, 3.172, 22.485], [1.774, 7.783, 20.262], [6.88, 2.844, 24.301], [8.63, 1.697, 23.87], [8.633, 3.175, 22.489], [0.168, 1.678, 20.302], [8.776, 1.519, 17.17], [3.949, 2.141, 17.389], [6.882, 8.098, 24.298], [1.627, 0.448, 22.28], [8.637, 5.703, 22.3], [8.63, 0.45, 22.281], [1.635, 8.419, 22.477], [6.67, 1.8, 17.36], [-0.119, 2.843, 24.303], [5.132, 0.446, 22.28], [3.557, 7.042, 20.236], [3.383, 4.287, 22.774], [1.492, 0.245, 19.714], [9.863, 5.147, 17.623], [6.298, 6.382, 16.866], [3.385, 8.1, 24.296], [1.71, 3.333, 20.173], [2.249, 1.398, 16.355], [6.55, 3.3, 18.785], [0.847, 6.436, 19.272], [3.298, 4.367, 20.756], [5.134, 6.95, 23.876], [4.782, 4.237, 18.776], [2.171, 9.0, 18.605], [2.978, 1.662, 19.978], [6.88, 0.402, 24.237], [3.386, 5.655, 24.249], [5.642, 6.837, 14.752], [5.06, 10.146, 18.355], [2.031, 4.017, 18.282], [3.384, 9.535, 22.76], [6.941, 4.614, 20.499], [7.348, 4.985, 17.95], [6.884, 5.655, 24.254], [8.983, 3.022, 16.053], [8.634, 8.421, 22.486], [8.624, 7.218, 19.596], [4.95, 5.711, 20.185], [5.134, 3.171, 22.482], [-0.109, 5.656, 24.257], [1.63, 1.697, 23.868], [8.516, 0.02, 18.906], [4.893, 0.469, 20.24], [7.371, 8.579, 19.073], [8.808, 0.012, 15.994], [-0.115, 9.537, 22.762], [-0.122, 0.402, 24.237], [8.636, 6.954, 23.882], [8.634, 1.323, 20.335], [6.883, 4.289, 22.779], [0.326, 9.354, 20.603], [3.381, 2.844, 24.298], [-0.112, 8.1, 24.296], [3.687, 9.088, 17.693], [2.582, 3.415, 15.61], [6.068, 0.019, 15.528], [2.137, 9.597, 12.459], [-0.087, 4.314, 20.598], [3.449, 10.346, 16.477], [1.739, 1.169, 14.324], [8.961, 6.896, 13.151], [4.56, 6.644, 13.336], [7.366, 6.667, 13.987], [8.606, 2.854, 19.005], [3.636, 3.888, 17.326], [4.644, 5.122, 16.49], [9.254, 4.748, 15.936], [4.324, 7.69, 16.925], [1.062, 5.486, 17.842], [0.904, 0.056, 13.126], [7.514, 9.448, 15.7], [6.483, 1.803, 20.212], [4.065, 2.312, 12.324], [3.11, 6.143, 14.295], [4.393, 1.73, 14.827], [0.926, 1.03, 17.749], [3.618, 6.471, 15.946], [2.028, 5.95, 16.49], [7.821, 5.782, 15.493], [1.766, 4.931, 14.851], [2.137, 3.893, 13.184], [3.047, 2.445, 13.839], [5.127, 0.87, 16.906]]}, "run_times": ["melt and quench of 2 cells with the learned potential PET-MAD, 64 runs (174 atoms): 3,056 to 6,190 s each on 4 vCPUs (AMD EPYC).", "r²SCAN relaxation, 128 runs (174 atoms): 103 to 1,002 s each on 16 vCPUs (AMD EPYC, Intel Xeon).", "HSE06 single point, 4 runs (174 atoms): 357 to 930 s each on 16 vCPUs (AMD EPYC, Intel Xeon)."]}